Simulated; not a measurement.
{"formula": "Cu5Au", "space_group": "P4/mmm", "property": "optical response and colour of a metal", "method": {"name": "r²SCAN", "program": "dft", "known_error": "In our tests on 21 metals, its reflectance near 633 nm missed the measured one by 4 percentage points in the median, but by 19 to 28 in copper, TiN and AuAl₂, and in an earlier test by 38 in VN."}, "notes": ["The spectrum is that of independent particles, without local fields or spin–orbit coupling. The free electrons' damping isn't calculated, but taken as 0.1 eV. The transitions between bands are smeared by 0.1 eV, and their lifetimes, which would smooth peaks and dips, are left out.", "A reflectance is a flat surface's at normal incidence, and the colour is that of its mirror reflection in daylight. They and ε are means over polarisations. The film is free-standing and has that mean ε, and the sunlight is AM1.5G. The sphere is far smaller than the wavelength, and a value for a range is a mean over photon energy.", "r²SCAN puts the filled d bands of Cu too high, so any transitions from them begin too low, in a true metal by some tenths of an eV.", "The lowest plasmon is taken as the first energy at which ε₁ rises through zero with an ε₂ under 2, or under 5 if that zero is sharp."], "caution": "The crystal's structure or ground state is in some doubt; see the notes after the results.", "structure": {"cell": {"a": 2.704, "c": 10.299}, "sites": [["Cu", "1a", 0, 0, 0], ["Cu", "2g", 0, 0, 0.3107], ["Cu", "2h", 0.5, 0.5, 0.1546], ["Au", "1d", 0.5, 0.5, 0.5]], "relaxed_in": "r²SCAN", "starting_structure": "a calculated one from the Alexandria database"}, "values": {"unscreened_plasma_energy_of_free_electrons_eV": 8.21, "least_unscreened_plasma_energy_over_polarisations_eV": 8.14, "polarisation_of_plasmon_and_onset": "none, as they are those of the mean ε", "lowest_plasmon_eV": null, "interband_onset_eV": null, "reflectance_percent": {"450 nm": 59, "550 nm": 66, "633 nm": 70, "650 nm": 72}, "permittivity_at_633_nm": {"ε1": -10, "ε2": 9.1}, "interband_ε2": {"0.5 eV": 39, "0.75 eV": 28, "1 eV": 12, "1.25 eV": 4.6, "1.5 eV": 2.6, "2 eV": 8.6, "3 eV": 6.5, "5 eV": 6.2}, "plasmonic_quality_−ε1/ε2_at_633_nm": 1.1, "colour_CIELAB": {"L*": 85, "a*": 1, "b*": 6, "C*": 6}, "sunlight_absorbed_by_an_opaque_piece_percent": 21, "daylight_through_a_10_nm_film_percent": 37, "width_of_hyperbolic_range_eV": 0.0, "absorption_of_a_small_sphere_in_water_um2_per_um3": {"400 to 700 nm": 27, "700 to 1350 nm": 1.7}, "mean_interband_ε2_from_800_to_2500_nm": 15}, "ground_state": {"method": "r²SCAN", "program": "dft", "energy_above_hull_meV_per_atom": 40, "magnetic_order": "none"}, "notes_on_the_results": {"notes": ["The free electrons' plasma energy is 8.21 eV (8.1 across c and 8.3 along c). The mean ε₁ first rises through zero at 8.47 eV, but with an ε₂ of 2.7 that is too damped to count as a plasmon. With such a loss a zero counts only if its width is under a fifth of its energy, and this one's width is more than that energy. The mean ε has no plasmon up to 23 eV.", "Up to 8 eV, the mean ε₂ of the transitions between bands has a local peak of 8.9 at 2.2 eV. It is already over 1 at 0.3 eV, the lowest energy that is looked at, so no onset is given.", "At 633 nm, depending on the polarisation, it reflects 71% across c and 68% along c, a contrast of 3 points.", "The absorption of a small sphere of it in water has no strong, clear peak between 0.5 and 5 eV, but rises to 72 μm² per μm³ by 5 eV. The sphere's plasmon needs ε₁ near −3.5 and a small ε₂.", "The remaining notes are on the crystal's structure and ground state.", "Another structure of this formula, one from Alexandria in space group Cmmm, lies 31 meV per atom below the crystal."]}, "run_times": {"this_property": ["r²SCAN single point with independent-particle optics (6 atoms, 726 k-points, 363-point k-mesh for the optics, 85 bands, k·p interpolation between the k-points): 80 s on 4 vCPUs (Intel Xeon)."]}}